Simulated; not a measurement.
{"formula": "LaNbO4", "space_group": "C2/c", "property": "surface energy and band edges", "of": {"face": "(1 1 0)", "termination": "La, with O at 0.08 Å beneath it as cut"}, "method": {"name": "r²SCAN on a slab, with HSE06 for the band edges that are marked so", "program": "dft", "known_error": "In our tests on ten faces, ionisation energies were on average 0.4 eV off in HSE06 and 0.8 in r²SCAN, and up to 1.1 and 1.7 too low (MgO), and seven faces' affinities 0.3 and 0.4 eV off on average, and up to 0.9 and 1.2; the surface energy is untested."}, "notes": ["The cut breaks 17.9 La–O (2.47 to 2.54 Å) bonds per nm², for the two new faces together.", "The slab is bare and stoichiometric. A learned potential (PET-OMat) chose its cut and starting positions, from which r²SCAN relaxed it, with its middle held. A reconstruction may have been missed.", "The remaining notes are on the crystal's structure and ground state.", "In a wide-gap oxide of Ti, V, Nb, Ta, Mo or W, the gap in r²SCAN is typically 0 to 15% below the measured edge of absorption, by our tests."], "values": {"surface_energy_J_per_m2": 1.06, "ionisation_energy_eV": 5.34, "electron_affinity_eV": 1.02, "ionisation_energy_hse06_eV": 6.0, "electron_affinity_hse06_eV": 0.63, "gap_at_face_eV": 4.32, "tensile_surface_stress_averaged_over_directions_N_per_m": 1.2, "outer_atoms_move_out_from_slab_middle_A": {"La": -0.26}}, "structure": {"cell": {"a": 7.4, "b": 11.562, "c": 5.24, "beta": 131.51}, "sites": [["La", "4e", 0, 0.1287, 0.25], ["Nb", "4e", 0, 0.6069, 0.25], ["O", "8f", 0.1496, 0.2949, 0.6601], ["O", "8f", 0.2385, 0.4665, 0.1791]], "relaxed_in": "r²SCAN", "starting_structure": "a measured one from the Crystallography Open Database", "slab": {"atoms": 60, "thickness_A": 25.0, "surface_cell": {"a": 5.24, "b": 6.86, "gamma": 69.1}}}, "ground_state": {"method": "r²SCAN", "program": "dft", "energy_above_hull_meV_per_atom": 0, "magnetic_order": "none"}, "run_times": {"this_property": ["The learned potential PET-OMat, first guess at the structure, which DFT may not use (12 atoms): 17 s on 4 vCPUs (Intel Xeon).", "The learned potential PET-OMat, screening and relaxations of candidate slabs, 3 runs (at most 128 atoms): from 68 s (1 face) to 6.0 min (13 faces) on 16 vCPUs, summing to 8.7 min.", "r²SCAN relaxation in a fixed cell, 6 runs (cell with vacuum): from 26 s (24 atoms, 12 k-points, 6 steps) to 1.8 min (36 atoms, 12 k-points, 14 steps) on 16 vCPUs (AMD EPYC), summing to 6.8 min.", "r²SCAN single point, 7 runs: from 4 s (12 atoms, 60 k-points) to 19 s (36 atoms, 6 k-points, cell with vacuum) on 4 vCPUs (AMD EPYC), summing to 75 s.", "r²SCAN single point, 5 runs (cell with vacuum): from 11 s (36 atoms, 16 k-points) to 45 s (60 atoms, 12 k-points) on 16 vCPUs (AMD EPYC), summing to 1.7 min.", "r²SCAN single point with band energies, 3 runs (cell with vacuum): from 59 s (60 atoms, 12 k-points, bands at 29 k-points) to 99 s (36 atoms, 16 k-points, bands at 38 k-points) on 16 vCPUs, summing to 3.6 min.", "r²SCAN single point with band energies, 2 runs (12 atoms, bands at 1 k-point): 3 s (32 k-points) and 3 s (45 k-points) on 4 vCPUs (AMD EPYC).", "HSE06 single point with band energies (12 atoms, 32 k-points, bands at 6 k-points): 59 s on 16 vCPUs (Intel Xeon).", "HSE06 single point, 3 runs (cell with vacuum): from 3.0 min (24 atoms, 9 k-points) to 5.2 min (36 atoms, 6 k-points) on 16 vCPUs (AMD EPYC), summing to 12 min.", "Together these used 9.1 vCPU-hours.", "These runs were for 3 cuts of its faces together."]}}